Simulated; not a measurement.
{"formula": "U3Fe4Ge4", "space_group": "Immm", "property": "relaxed structure and formation energy", "method": {"name": "r²SCAN", "program": "dft", "known_error": "On compounds of Pa to Cm in our tests, with or without rVV10, it missed over 50 measured formation enthalpies by 0.07 to 0.08 eV per atom and 147 volumes by 2.2% on average."}, "notes": ["A learned potential took the relaxation's first steps, and DFT finished it. No distortion of lower symmetry was looked for, except any that an order of spins or orbitals brings, so the crystal may be unstable against one.", "The values with spin–orbit coupling rest on a further run, with no atom moved and the spins started along c. All the others leave it out. With Pa to Cm we haven't tested the coupling's effect on the formation energy, which can differ much between functionals.", "The hull is built from a list of measured and predicted phases of these elements, in the same method. Most of those were relaxed by a learned potential and then loosely by DFT, which in a few left the potential's cell as it was.", "In our tests the cohesive energies of 22 transition metals missed by 0.4 eV per atom on average, and a compound carries its elements' errors in proportion.", "In our tests the cohesive energies of Th to Cm missed by up to 1 eV per atom.", "The states at the Fermi level are averaged over about 0.1 eV.", "A label such as U1 counts that element's sites, in the structure's order.", "Our list of phases has no other structure of this formula, so none was compared.", "r²SCAN puts the magnetic metals Cr, Fe and Co too low in energy beside many of their compounds, so one that has been made can seem unstable, most of all where that element is among its competing phases. In our tests, the formation energies of CoSb, Co₂P, Zr₂Co, HfCo₂, FeGe, FeSi and Cr₃Si lay about 0.1 to 0.2 eV per atom above measured ones, but those of Pt's alloys with Cr or Fe (CrPt₃, FePt, FePt₃ and Fe₃Pt) lay about as far below.", "A partly filled 5f shell has several states in r²SCAN, and a calculation can end in one that is up to 0.1 eV per atom above the lowest, with another gap and another ranking of the magnetic orders. In our tests, r²SCAN's volumes for metals with moments on uranium ran from 4% too small to 7% too large.", "The moments on uranium are the spins alone, without the orbital moment, which opposes the spin and is usually as large or larger. The real moments on uranium, and their order, may be quite different, and in many such metals they vanish.", "Uranium has no stable isotope, so this crystal is radioactive.", "DFT can miss strong correlation in the 5f bands of uranium, so the real states at the Fermi level may be quite different.", "r²SCAN can give a metal moments that are too large, or that the real one lacks, and can choose the wrong order."], "structure": {"cell": {"a": 4.266, "b": 6.52, "c": 13.974}, "sites": [["U", "2a", 0, 0, 0], ["U", "4j", 0.5, 0, 0.3643], ["Fe", "8l", 0, 0.3129, 0.3294], ["Ge", "4h", 0, 0.192, 0.5], ["Ge", "4i", 0, 0, 0.2146]], "relaxed_in": "r²SCAN", "before_relaxation": {"source": "a calculated one from the Materials Project", "left_out_as_compressed": true, "compared_with": "the relaxed cell, which is over 3% larger"}}, "values": {"formation_energy_eV_per_atom": -0.287, "energy_above_hull_meV_per_atom": 8, "cohesive_energy_eV_per_atom": 4.88, "band_gap_eV": 0.0, "states_at_fermi_level_per_eV_per_atom": 0.88, "unenhanced_sommerfeld_coefficient_mJ_per_K2_per_mol_of_atoms": 2.07, "density_g_per_cm3": 10.49, "volume_Å3_per_atom": 17.67, "magnetic_order": "ferrimagnetic", "kind_of_order_is_decided_in_this_method": true, "net_moment_μB_per_formula_unit": 2.34, "formation_energy_with_spin_orbit_eV_per_atom": -0.299, "band_gap_with_spin_orbit_eV": 0.0, "states_at_fermi_level_with_spin_orbit_per_eV_per_atom": 0.93, "dimensions_of_bonding": 3, "is_polar": false, "nearest_neighbours_Å": {"Fe–Fe": 2.44, "Ge–Ge": 2.5, "Fe–Ge": 2.51, "U–Ge": 2.93, "U–Fe": 2.97}, "neighbours": {"U1": "6 Ge (4 at 2.93 and 2 at 3.00 Å), 8 Fe at 3.42 Å and 4 U at 3.77 Å", "U2": "6 Fe (2 at 2.97 and 4 at 2.99 Å), 8 Ge (2 at 2.99, 4 at 3.12 and 2 at 3.44 Å) and 3 U (2 at 3.77 and 1 at 3.79 Å)", "Fe": "1 Fe at 2.44 Å, 4 Ge (1 at 2.51, 2 at 2.53 and 1 at 2.60 Å) and 3 U (1 at 2.97 and 2 at 2.99 Å)", "Ge1": "1 Ge at 2.50 Å, 2 Fe at 2.51 Å and 6 U (2 at 2.93 and 4 at 3.12 Å)", "Ge2": "6 Fe (4 at 2.53 and 2 at 2.60 Å) and 5 U (2 at 2.99, 1 at 3.00 and 2 at 3.44 Å)"}, "lowest_mixture_of_other_formulas": [{"formula": "UFeGe", "space_group": "P2_1/m", "share_of_atoms": 0.545, "formation_energy_eV_per_atom": -0.313, "structure_is_from": "the Materials Project"}, {"formula": "UFe2Ge2", "space_group": "I4/mmm", "share_of_atoms": 0.455, "formation_energy_eV_per_atom": -0.274, "structure_is_from": "the Materials Project"}], "energy_above_that_mixture_meV_per_atom": 8}, "notes_on_the_results": {"notes": ["The formation energy is relative to α-U, ferromagnetic bcc Fe and diamond Ge.", "The relaxed crystal is itself among the listed phases, one from the Materials Project, and the Materials Project or the COD lists a sample in its space group."]}, "run_times": {"relaxation_and_ground_state": ["r²SCAN single point, 3 runs (11 atoms): from 42 s (243 k-points, light settings) to 2.0 min (240 k-points, spin-polarised, light settings) on 4 vCPUs (AMD EPYC), summing to 3.8 min.", "r²SCAN single point, 37 runs (spin-polarised): from 26 s to 6.3 min (both of those: 11 atoms, 243 k-points, light settings) on 16 vCPUs, summing to 60 min.", "r²SCAN relaxation, 4 runs (spin-polarised): from 2.5 min (11 atoms, 192 k-points, 7 steps) to 12 min (22 atoms, 96 k-points, 11 steps) on 16 vCPUs (AMD EPYC), summing to 27 min.", "r²SCAN single point with band energies (11 atoms, 480 k-points, bands at 193 k-points, spin-polarised): 2.1 min on 16 vCPUs (AMD EPYC).", "r²SCAN single point with density of states (11 atoms, 135 k-points, 1,080-point k-mesh for the density of states, spin-polarised): 44 s on 16 vCPUs (AMD EPYC).", "r²SCAN+SOC single point with density of states (11 atoms, 135 k-points, 1,080-point k-mesh for the density of states): 6.1 min on 16 vCPUs (AMD EPYC).", "Together these used 26 vCPU-hours."]}}